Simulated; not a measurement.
{"step": "O3* → O2* + O*", "covered_by": "CH2CHCH2*, 3 in the cell, or 2.9 a nm²", "face": "Ir(111)", "about": "Part of a network of reactions for the thermal atomic layer deposition of Ir on itself. The slab was cut from the crystal at rev-vdW-DF2's lattice (a = 3.859 Å), and is 11.1 Å thick, with its lowest 67% of atoms held. In rev-vdW-DF2's tests of this slab with Cl, CO and an adatom, a finer k-mesh than the energies' moved an energy of adsorption by up to 0.02 eV (1.0%), a wider cell (where the site was the same) by 0.05 eV (2.3%), and more held layers by 0.06 eV (2.9%), where the percentages are of those energies' mean size.", "method": "Plane-wave PAW DFT in our DFT code. rev-vdW-DF2 made the structures and vibrations, from starts that learned potentials proposed, and r²SCAN+rVV10, optB88-vdW and RPBE are single points on those structures. optB88-vdW is close kin to rev-vdW-DF2, so their agreement shows little. RPBE has no dispersion, so it binds large fragments too weakly, to the slab and to each other. A star marks what is adsorbed. Energies are electronic, with no zero-point energy unless they say so. PET-MAD ran with D3 dispersion. The slab is Ir96, with its lowest 64 atoms held, in a cell of 1.03 nm² by 27.5 Å, with a dipole correction. Its k-mesh is 2×2 shifted for structures and 3×3 shifted for energies, which are extrapolated from a Gaussian smearing of 0.2 eV. Each energy had a search for lower electronic states. rev-vdW-DF2's also tested for a magnet, and the other methods have spin only where it found one. In a bond or a structure the slab's atoms are marked (s) and the layer's (l), and z is from the slab's highest atom under the layer alone. Atoms count as bonded within 1.22 times the sum of their covalent radii plus 0.1 Å, and hollows of different stacking aren't told apart. Wavenumbers are with the slab held still, so by the reduced mass the stretch of a bond to one of its atoms is too low, by up to about half where that atom is much the lighter. The layer is held still too, so the stretch of a heavy atom's bond to one of its light atoms can be several times too low. The layer's copies are spectators, and whatever the equation names is added to them. Every structure has that same count, which stay whole on the slab but are arranged anew, and its energy is taken against the layer alone, as its own search arranged it, which needn't be the lowest way. What is added can squeeze the spectators into the rest of a small cell, which can cost more than on a wide face at this coverage. Only a metal atom that is added, bare or in a complex, may bond to spectators, and not if one of its ligands is their like. Any other bond to one counts as another species, and so as another step. Whether such a layer would form, or last at a process's temperature, isn't tested here. Each reactant and product is at its lowest found, in a cell of its own with the whole layer. But O3* was sought by landing the free molecule, so a lower form may lie behind a barrier. A path may pass through such a form, and the values still count from the given one.", "the_layer_alone_in_rev-vdW-DF2": {"copies_by_their_bonds": {"C to 1 Ir (×3)": 3}}, "search": "The learned potential PET-MAD began 18 scans and 40 guesses with the bonds half made, tried tops in 32 further arrangements of the spectators, and refined the lowest. DFT tried 3 of its lowest paths, and a lower one may exist. Moves between sites, of the spectators too, are taken to be faster than the step.", "known_errors": ["Against 15 barriers of small molecules on Ru, Rh, Ir and NiAl, derived from measurements (three are those of functionals that match molecular beams, one of them RPBE), the mean absolute error was 0.41 eV (46% of the mean size) in rev-vdW-DF2, 0.50 (55%) in r²SCAN+rVV10, 0.35 (39%) in optB88-vdW and 0.16 (18%) in RPBE. On average rev-vdW-DF2 put the 7 from the gas 0.56 eV (77%) too low, the 5 splittings on the surface 0.29 eV (31%) too low and the 3 recombinations 0.28 eV (22%) too high. In rev-vdW-DF2, 29 differences between them of over 0.2 eV (0.87 on average) were 58% off, and 86% had the right sign. So rev-vdW-DF2 missed our pass mark (0.2 eV and 25%, with differences under 50% off and 85% right in sign). RPBE met it. Trends between faces are barely tested. No measured case had a halogen, a precursor or a large ligand, or was on Mo or a silicide.", "That check is of clean faces. Among spectators only two values were checked, water's binding among O on Ru and CO's barrier to burning among O on Rh (with 0.44 of a layer, against the measured 0.5), and the mean absolute error was 0.18 eV (20% of the mean size) in rev-vdW-DF2, 0.33 (37%) in r²SCAN+rVV10, 0.18 (21%) in optB88-vdW and 0.27 (30%) in RPBE. These are too few for a pass.", "A lower arrangement may exist. A fragment that is no step's reactant has seldom had such a start.", "Of 161 random states and tops on covered faces, a search twice as long from another seed found one lower by over 0.1 eV for 29 (18%), by 1.12 eV at most, and only a higher one for 25. It found one for 1 of the 2 that had none.", "In 14 random cases with no spin in the narrower cells, VASP's r²SCAN+rVV10 gave the saddles' heights over their two ends within 0.008 eV of this program's on average (1.0% of their mean size), and 0.04 eV at worst."], "outcome": "On the lowest proposed path DFT found no saddle, and its start relaxed straight to the products. The top is no stationary point: DFT relaxed it with its reacting coordinates held where PET-MAD's path was highest, and with springs on any other bond within the adsorbate that was about to part.", "reaction_energy_eV": {"covered": {"rev-vdW-DF2": -2.25, "r²SCAN+rVV10": -2.36, "optB88-vdW": -2.3, "RPBE": -2.25, "range": "0.11 eV, 5% of their mean size (0.11 eV without RPBE)", "signs": "agree"}}, "entrance": "PET-MAD pressed the molecule through the layer onto the slab and lifted it off in several ways, and DFT relaxed only the highest point of the lowest one or two, with the height of its centre held and springs that keep its bonds from stretching far, which can raise it. A point whose layer then moved by over 0.8 Å is passed over, so the easiest way in may be lower. It lay 4.2 Å from the slab, and at -0.81 eV against the free molecule in rev-vdW-DF2. So no clear barrier over the gas was seen, but the potential may hide one further in. The layer moved by up to 0.6 Å in that relaxation, so a point further in may lie higher.", "in_rev-vdW-DF2": {"apart": {"O3*": "O to 1 Ir (×2)", "O*": "O to 3 Ir", "O2*": "O to 1 Ir (×2)"}, "along_the_path": {"top": {"eV_against_the_top_on_the_structures_mesh": 0.0, "parting_O1–O2_Å": 1.42, "bonded": "O to 1 Ir (×3)"}, "after": {"eV_against_the_top_on_the_structures_mesh": -1.01, "parting_O1–O2_Å": 2.58, "bonded": "O to 1 Ir (×3)"}}, "at_the_top": {"bonds_to_the_slab_Å": {"O1–Ir(s)": [2.04], "O2–Ir(s)": [2.26], "O3–Ir(s)": [1.92]}, "own_bonds_Å": {"O1–O2": 1.42, "O2–O3": 1.62}, "bader_charge_e": -1.05, "bader_charges_e": {"O1": -0.41, "O2": -0.16, "O3": -0.48}, "work_function_eV": {"the_layer_alone": 4.14, "with_it": 4.45}, "wavenumbers_cm-1": "394i 147 170 238 314 431 526 556 665", "to_the_nearest_spectators_Å": ["O1–H(l) 2.15", "O3–H(l) 2.33", "O2–H(l) 2.36"], "structure_Å": "O1 0.00 0.00 1.77; O2 -0.23 -1.40 1.83; O3 1.24 -2.06 1.70; Ir(s) 0.28 0.49 -0.19; Ir(s) -1.00 -1.88 -0.23; Ir(s) 1.72 -1.95 -0.15; H(l) -0.50 1.94 2.54; H(l) 2.25 -0.08 2.38; H(l) -2.52 -1.09 2.35"}}, "notes": ["On the clean face's lowest proposed path DFT found no saddle, as it only falls towards the products, so there is no top to compare.", "Where a top lies below the reactants or the products, the barrier is only the rise to the higher of those."], "doubts": ["Some of these results are doubtful; see the notes after them."], "notes_on_the_results": {"doubts": ["In rev-vdW-DF2 4 of 7 starts of O3* didn't stay as they were. The lowest of those became O2* + O*, 1.19 eV below the given state, which may be short-lived.", "On PET-MAD 26 of 56 starts of O3* broke up, so it may split where it reaches the slab, as most of those starts put it in a ready hole in the layer. Its state is only the lowest that stayed whole."]}, "run_times": ["a search for a fragment's layers with the learned potential PET-MAD (152 atoms): 3,305 s on 16 vCPUs (AMD EPYC).", "anneals by molecular dynamics, and relaxations with a learned potential, and not DFT (120 atoms): 92 s on one shared H100.", "relaxations with a learned potential, and not DFT (120 atoms): 2 s on one shared H100.", "rev-vdW-DF2 relaxation of a slab in our DFT code, 5 runs (120 atoms): 122 to 184 s each on 16 vCPUs (AMD EPYC).", "rev-vdW-DF2 single point on a slab in our DFT code, with a search for lower electronic states, 4 runs (120 to 123 atoms): 62 to 1,256 s each on 16 vCPUs (AMD EPYC, Intel Xeon).", "a search for a fragment's poses with the learned potential PET-MAD (99 atoms): 410 s on 16 vCPUs (AMD EPYC).", "a search for a step's saddles with the learned potential PET-MAD, 2 runs (99 to 123 atoms): 1,537 to 1,926 s each on 16 vCPUs (AMD EPYC).", "a search for a fragment's poses among spectators with the learned potential PET-MAD (123 atoms): 1,509 s on 16 vCPUs (Intel Xeon).", "rev-vdW-DF2 search for a saddle and its ends in our DFT code, with the learned potential PET-MAD choosing the steps (123 atoms): 3,955 s on 16 vCPUs (AMD EPYC).", "r²SCAN+rVV10 single point on a slab in our DFT code, with a search for lower electronic states, 2 runs (120 to 123 atoms): 332 to 409 s each on 16 vCPUs (AMD EPYC, Intel Xeon).", "optB88-vdW single point on a slab in our DFT code, with a search for lower electronic states, 2 runs (120 to 123 atoms): 81 to 121 s each on 16 vCPUs (AMD EPYC).", "RPBE single point on a slab in our DFT code, with a search for lower electronic states, 2 runs (120 to 123 atoms): 95 to 238 s each on 16 vCPUs (AMD EPYC, Intel Xeon).", "rev-vdW-DF2 force constants of an adsorbate by finite differences in our DFT code (123 atoms): 506 s on 16 vCPUs (AMD EPYC)."]}